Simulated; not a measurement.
{"formula": "TlClO4", "space_group": "Pnma", "property": "relaxed structure and formation energy", "method": {"name": "r²SCAN", "program": "our DFT code", "known_error": "On oxides and halides in our tests, it missed measured formation enthalpies by 0.07 eV per atom and volumes by 1% on average. Its competing phases and elements may have used one too. Put on one zero, their energies agreed within 0.13 meV per atom in nine of ten, but about one magnetic run in fifty ended in another state."}, "notes": ["A learned potential took the relaxation's first steps, and DFT finished it. No distortion of lower symmetry was looked for, except any that an order of spins or orbitals brings, so the crystal may be unstable against one.", "The values with spin–orbit coupling rest on a further run, with no atom moved. All the others leave it out. In our tests on six compounds, our DFT code and VASP differed by 0.01 eV per atom on average in the coupling's effect on the formation energy.", "The hull is built from a list of measured and predicted phases of these elements, in the same method. Most of those were relaxed by a learned potential and then loosely by DFT, which in a few left the potential's cell as it was.", "Without spin–orbit coupling, which lowers free atoms of Tl, Pb, Bi and Po, the cohesive energy is too high.", "A label such as O1 counts that element's sites, in the structure's order.", "The formation energy is relative to hcp Tl, Cl₂ molecules and O₂ molecules.", "The gap in r²SCAN is typically 20 to 30% too narrow, by our tests.", "With spin–orbit coupling a gap in r²SCAN is usually too narrow, so it needn't be nearer the real one than the gap without."], "caution": "Some of these results are doubtful; see the notes after them.", "structure": {"cell": {"a": 9.28, "b": 5.77, "c": 7.476}, "sites": [["Tl", "4c", 0.1782, 0.25, 0.1673], ["Cl", "4c", 0.0723, 0.25, 0.6901], ["O", "4c", 0.192, 0.25, 0.5652], ["O", "4c", 0.4369, 0.25, 0.9041], ["O", "8d", 0.0822, 0.045, 0.8035]], "relaxed_in": "r²SCAN", "before_relaxation": {"source": "a calculated one from the Materials Cloud three-dimensional crystals database, as copied in the data set Massive Atomic Diversity", "space_group": "Pnma", "cell": {"a": 9.266, "b": 5.747, "c": 7.483}, "sites": [["Tl", "4c", 0.179, 0.25, 0.1658], ["Cl", "4c", 0.071, 0.25, 0.6912], ["O", "4c", 0.1895, 0.25, 0.5623], ["O", "4c", 0.4325, 0.25, 0.8993], ["O", "8d", 0.083, 0.0425, 0.8053]]}}, "values": {"formation_energy_eV_per_atom": -0.329, "energy_above_hull_meV_per_atom": 104, "cohesive_energy_eV_per_atom": 2.79, "band_gap_eV": 5.35, "gap_is_direct": false, "least_direct_gap_eV": 5.57, "density_g_per_cm3": 5.04, "volume_Å3_per_atom": 16.68, "magnetic_order": "none", "formation_energy_with_spin_orbit_eV_per_atom": -0.294, "band_gap_with_spin_orbit_eV": 5.07, "least_direct_gap_with_spin_orbit_eV": 5.25, "dimensions_of_bonding": 3, "is_polar": false, "nearest_neighbours_Å": {"Cl–O": 1.44, "Tl–O": 2.96}, "neighbours": {"Tl": "10 O at 2.96 to 3.22 Å [2 more O at 3.55 Å]", "Cl": "4 O (1 at 1.44, 1 at 1.45 and 2 at 1.46 Å)", "O1": "1 Cl at 1.45 Å and 3 Tl (1 at 2.98 and 2 at 3.22 Å)", "O2": "1 Cl at 1.44 Å and 1 Tl at 3.10 Å (Cl–O–Tl 170°)", "O3": "1 Cl at 1.46 Å and 3 Tl (1 at 2.96, 1 at 2.98 and 1 at 3.10 Å)"}, "lowest_mixture_of_other_formulas": [{"formula": "O2", "space_group": "C2/m", "share_of_atoms": 0.583, "formation_energy_eV_per_atom": -0.028, "structure_is_from": "the Materials Project"}, {"formula": "Tl2Cl3", "space_group": "Pnma", "share_of_atoms": 0.278, "formation_energy_eV_per_atom": -1.108, "structure_is_from": "the Materials Project"}, {"formula": "Tl2O3", "space_group": "Ia-3", "share_of_atoms": 0.139, "formation_energy_eV_per_atom": -0.783, "structure_is_from": "the Materials Project"}], "energy_above_that_mixture_meV_per_atom": 104}, "measured": ["Measured: density 4.89 g/cm³ (orthorhombic).", "Measured: density 4.89 g/cm³ (288 to 298 K).", "Measured: formation enthalpy -138 kJ/mol (orthorhombic, 298 K).", "Measured: volume 17.02 Å³/atom (diffraction)."], "notes_on_the_results": {"notes": ["Through its 10 O, Tl shares edges with 8 Tl and 3 Cl, and corners with 2 Tl and 4 Cl. Through its 4 O, Cl shares edges with 3 Tl, and corners with 4 Tl.", "Learned potentials relaxed some other structures of this formula and put them higher, and DFT didn't calculate them, so one may still be lower. The nearest is in space group F-43m, and is estimated to lie about 35 meV per atom higher.", "The relaxed crystal is itself among the listed phases, and the Materials Project or the COD lists a sample in its space group.", "No moments survive from a start with parallel spins.", "The band gap is indirect, from Γ to the zone-boundary point k = (0, 0.5, 0.5). The least direct gap lies at the zone-boundary point k = (0, 0.5, 0.5). Here k is in the reciprocal axes of the conventional cell."]}, "run_times": {"relaxation_and_ground_state": ["The learned potential PET-MAD, first guess at the structure, which DFT may not use (24 atoms): 20 s on 4 vCPUs (AMD EPYC).", "Our DFT code, r²SCAN single point, 2 runs (24 atoms, 24 k-points): 10 s and 20 s (spin-polarised) on 4 vCPUs (AMD EPYC).", "Our DFT code, r²SCAN relaxation, 2 runs (24 atoms): 12 s (96 k-points, 2 steps) and 14 s (24 k-points, 8 steps) on 16 vCPUs (AMD EPYC).", "Our DFT code, r²SCAN single point with band energies (24 atoms, 24 k-points, bands at 57 k-points): 10 s on 16 vCPUs (AMD EPYC).", "Our DFT code, r²SCAN single point with band energies (24 atoms, 24 k-points, bands at 17 k-points): 16 s on 4 vCPUs (AMD EPYC).", "Our DFT code, r²SCAN+SOC single point with band energies, 2 runs (24 atoms, 24 k-points): 18 s (bands at 14 k-points) and 32 s (with a search for the band edges over many further k-points) on 16 vCPUs (AMD EPYC).", "Together these used 27 vCPU-minutes."]}}